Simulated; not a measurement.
{"formula": "Ra2YPuO6", "space_group": "Fm-3m", "property": "altermagnetism and spin splitting", "method": {"name": "r²SCAN+U (U = 1 eV on Pu)", "program": "dft", "known_error": "Its classing of a given order agreed with a second analysis for all 137 antiferromagnets in our tests, so it is as sure as the calculated order and structure."}, "notes": ["In the calculated order, spins are opposed in half of the Pu–Pu pairs at 6.21 Å and in all at 8.78 Å. The real crystal's pattern can be another.", "The values leave out spin–orbit coupling.", "The remaining notes are on the crystal's structure and ground state.", "Nearly all the compounds of Ra from which the hull is built are copies of like elements' compounds, so a missing competing phase is likelier than usual.", "The moments on plutonium are the spins alone, without the orbital moment, which opposes the spin and is usually as large or larger. The real moments on plutonium, and their order, may be quite different, or they may vanish.", "r²SCAN+U can choose the wrong magnetic order, or give one to a crystal that really has none."], "values": {"is_altermagnet": false, "largest_spin_moment_within_a_sphere_μB": 2.77}, "structure": {"cell": {"a": 8.776}, "sites": [["Ra", "8c", 0.25, 0.25, 0.25], ["Y", "4a", 0, 0, 0], ["Pu", "4b", 0.5, 0.5, 0.5], ["O", "24e", 0.2561, 0, 0]], "relaxed_in": "r²SCAN+U (U = 1 eV on Pu)", "starting_structure": "a guess, made by putting other elements into another crystal's structure, with its cell estimated from like compounds, by learned potentials and a fit to DFT's volumes"}, "ground_state": {"method": "r²SCAN+U", "program": "dft", "energy_above_hull_meV_per_atom": 0, "magnetic_order": "antiferromagnetic"}, "notes_on_the_results": {"notes": ["It isn't an altermagnet, since a translation takes one spin's atoms to the other's, which makes the two spins' bands the same at every k-point. None of the orders that were searched is one."]}}